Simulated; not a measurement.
{"material": "amorphous Si₇₃Mg₁₅Y₁₂ oxide", "nominal_atomic_percent": {"Mg": 5.38, "O": 64.16, "Si": 26.16, "Y": 4.3}, "how_its_cells_were_made": "The learned potential PET-MAD-S 1.6 cooled 6 melts of about 100 atoms (starting temperature 3800 to 4300 K) at 83 to 95 K/ps, with its pressure corrected to DFT's, to 45% of their starting temperature, and then to 300 K in a few ps. VASP, in r²SCAN+rVV10 without spin, then relaxed each glass's atoms and volume at 0 K. Springs kept the hot anions from pairing. So fast a quench leaves more disorder than a real glass has, and the composition may really crystallise or unmix.", "cells": 6, "density": {"method": "The volume that VASP's r²SCAN+rVV10 gave after the learned potential's quench.", "known_error": "It was 4% from the measured density (root mean square) in 45 oxide glasses and dense films.", "g_per_cm3": 2.81}, "thermal_conductivity": {"method": "Calculated by the harmonic theory of Allen and Feldman, in r²SCAN+rVV10 without spin, by our plane-wave PAW DFT code. That relaxed each cell's atoms again at its volume, to 0.003 eV/Å, and found its force constants by perturbation theory, at 500 eV and Γ. They were interpolated to 4×4×4 wavevectors, with the long-ranged forces of the Born charges. A mode's diffusivity sums its couplings to the others by the heat flux, and we gave that sum's delta function a Gaussian's standard deviation of 1.4 to 1.5 meV, which is four spacings of the lower half of the modes. The modes have Bose–Einstein statistics, and the structure is frozen at every temperature. Anharmonicity, the long free paths of sound waves, any electrons' heat and a film's interfaces are left out.", "known_error": "It usually reads low, and it failed its check on films. For about 55 bulk oxide glasses at room temperature, it gave a median 0.8 of the measured value, and 0.65 to 1.1 for eight in ten. About a quarter of those were measured as diffusivities, which we multiplied by our own heat capacities. For 19 oxide and nitride films the median was 0.8 too, but that range was 0.5 to 1.6, and it predicted the changes between one laboratory's films no better than assuming none. In–Zn and In–Ga–Zn oxides read 0.45 to 0.75, and no oxide of Hf or Zr could be checked. Other temperatures are nearly unchecked, and the cold values can be much lower still, as Si₃N₄'s was at 100 K.", "numerical_tests": "In tests on three to fourteen oxide cells each, other k-points, a higher cutoff or HSE06 moved the value at 300 K by under 2%. Twice the atoms moved Al₂O₃'s by 2%, and SiO₂'s by −1 ± 8%. VASP's force constants, with our own sum, agreed within 3% in two cells.", "cautions": ["Some of these results are doubtful; see the notes after them."], "at_300_k_w_per_m_k": 0.866, "its_standard_error_over_the_cells": 0.009, "by_cell_at_300_k_w_per_m_k": {"1": 0.844, "2": 0.852, "3": 0.862, "4": 0.908, "5": 0.859, "6": 0.871}, "thermal_diffusivity_at_300_k_mm2_per_s": 0.448, "by_temperature_w_per_m_k": {"100 K": 0.43, "150 K": 0.601, "200 K": 0.719, "250 K": 0.803, "300 K": 0.866, "400 K": 0.952, "500 K": 1.01, "600 K": 1.04}, "notes_on_the_results": {"cautions": ["In cell 2, some interpolated modes away from Γ are imaginary, and are left out."]}}, "minimum_thermal_conductivity": {"method": "Cahill and Pohl's formula, for comparison, with the speeds of sound from Voigt's averages of VASP's r²SCAN+rVV10 elastic constants. For those a learned potential proposed how the ions follow a strain.", "known_error": "For about 75 oxides and nitrides, the value at 300 K was a median 1.0 times the measured one, and 0.7 to 1.6 for eight in ten. Such cells' Young's moduli average about a fifth under the measured ones, so the speeds are probably a tenth low.", "longitudinal_and_transverse_speeds_km_per_s": [5.88, 3.43], "at_300_k_w_per_m_k": 1.1, "at_high_temperature_w_per_m_k": 1.3}, "thermodynamics": {"method": "Our harmonic sums over the same r²SCAN+rVV10 modes of our DFT code, at constant volume.", "known_error": "They weren't checked against measurements. They leave out anharmonicity, expansion, the glass transition and the configurational entropy.", "heat_capacity_j_per_g_k": {"100 K": 0.253, "150 K": 0.397, "200 K": 0.514, "250 K": 0.61, "300 K": 0.689, "400 K": 0.805, "500 K": 0.883, "600 K": 0.935}, "vibrational_entropy_at_300_k_j_per_k_and_mole_of_atoms": 15.1, "zero_point_energy_mev_per_atom": 96.1}, "vibrations": {"method": "Our sums over the same harmonic r²SCAN+rVV10 modes and Allen–Feldman diffusivities of our DFT code, with the cells pooled. A participation ratio is 1 where all atoms share a mode's energy equally.", "known_error": "They weren't checked against measurements. In four cells of various glasses, VASP's wavenumbers agreed within about 5 cm⁻¹ (root mean square). So small a cell describes the lowest band poorly, and overstates a localised mode's participation ratio.", "columns": ["per cent of the modes", "their mean diffusivity in mm²/s", "per cent of the conductivity at 300 K", "their mean participation ratio at Γ", "per cent of the infrared intensity at Γ, by the Born charges of every cell"], "by_wavenumber_per_cm": {"0 to 100": [5.9, 0.838, 17.2, 0.36, 0.3], "100 to 200": [13.7, 0.614, 28.5, 0.43, 1.6], "200 to 300": [13.1, 0.477, 19.8, 0.45, 3.3], "300 to 400": [13.5, 0.391, 14.9, 0.45, 5.8], "400 to 500": [12.5, 0.326, 10.0, 0.45, 12.1], "500 to 600": [7.4, 0.244, 3.8, 0.35, 5.5], "600 to 700": [4.6, 0.208, 1.6, 0.31, 3.3], "700 to 800": [5.3, 0.218, 1.5, 0.26, 4.3], "800 to 900": [4.5, 0.111, 0.5, 0.16, 7.2], "900 to 1000": [5.1, 0.11, 0.4, 0.12, 17.3], "1000 to 1100": [8.0, 0.203, 1.0, 0.2, 25.3], "1100 to 1200": [5.5, 0.257, 0.6, 0.15, 12.0], "1200 to 1300": [1.0, 0.271, 0.1, 0.06, 1.8]}}, "dielectric_response": {"method": "Perturbation theory in r²SCAN+rVV10 by our DFT code, on a shifted 2×2×2 mesh, with the ions' part from the harmonic modes at Γ. One soft mode can dominate that part in a cell, so these are medians over every cell.", "known_error": "These weren't themselves checked against measurements. In 356 oxide cells both constants were a median 2% above those of a method in VASP, whose static constant erred by about 25% against measured oxides. That one was 1.6 to 1.8 times too high for five of nine films with much La or Zr, and only 0.4 to 0.6 of the four highest measured constants, those of Nb₂O₅, SrTa₂O₆, LaLuO₃ and a bismuth borate.", "electronic_dielectric_constant": 2.48, "static_dielectric_constant": 6.19, "mean_born_charges_e": {"Mg": 2.03, "O": -1.71, "Si": 3.22, "Y": 3.5}}, "run_times": ["r²SCAN+rVV10 relaxation, perturbation theory with a field and Allen–Feldman sums in our DFT code, 6 runs (98 to 103 atoms): 363 to 475 s each on 16 vCPUs (AMD EPYC)."]}